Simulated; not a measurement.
{"formula": "PbTcF6", "space_group": "C2/m", "property": "band gap", "method": {"name": "HSE06, without phonons or spin–orbit coupling", "program": "dft", "known_error": "In our one test on a magnet of a 4d or 5d metal HSE06's gap was about 2 eV wider than the measured one, and in 44 magnetic insulators of 3d metals it missed by 0.7 eV on average."}, "notes": ["Whether the gap is direct is judged in the zone of the magnetic cell, which is twice as large as the crystal's primitive cell and folds its bands.", "Excitations within a partly filled d shell can absorb light far below this gap.", "Spin–orbit coupling, which is left out, may change this gap.", "The remaining notes are on the crystal's structure and ground state.", "r²SCAN can choose the wrong magnetic order, or give one to a crystal that really has none."], "values": {"band_gap_eV": 4.35, "gap_type": "indirect", "least_direct_gap_eV": 4.38, "band_gap_with_spin_orbit_eV": null}, "structure": {"cell": {"a": 9.702, "b": 6.224, "c": 5.819, "beta": 122.89}, "sites": [["Pb", "2a", 0, 0, 0], ["Tc", "2d", 0, 0.5, 0.5], ["F", "4i", 0.278, 0, 0.4206], ["F", "8j", 0.0644, 0.28, 0.7769]], "relaxed_in": "r²SCAN", "starting_structure": "a calculated one from the Alexandria database"}, "ground_state": {"method": "r²SCAN", "program": "dft", "energy_above_hull_meV_per_atom": 0, "band_gap_eV": 2.83, "band_gap_with_spin_orbit_eV": 2.68, "magnetic_order": "antiferromagnetic"}, "notes_on_the_results": {"notes": ["HSE06 with spin–orbit coupling isn't set up here for magnets. The change that the coupling makes in r²SCAN would leave a gap of 4.20 eV, but what it does to this partly filled shell there needn't hold in HSE06."]}, "run_times": {"this_property": ["HSE06 single point with band energies (16 atoms, 30 k-points, bands at 7 k-points, spin-polarised): 35 s on 16 vCPUs (AMD EPYC)."]}}